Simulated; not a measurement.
{"material": "amorphous Ge₂₁Te₆₅S₁₄", "family": "selector and phase-change alloys", "design": {"base": "Te", "second": "S", "second_percent": 14, "third": "Ge", "third_percent": 21, "fourth": null, "fourth_percent": 0}, "nominal_atomic_percent": {"Ge": 21.0, "S": 14.0, "Te": 65.0}, "method": "A learned potential (a NEP) cooled 6 melts of about 100 atoms (starting temperature 1200 K) at 0.7 K/ps, under 0.3 GPa, and another, PET-MAD, annealed them. r²SCAN+rVV10 then relaxed each glass's atoms and volume at 0 K. The melts were cooled under a load, which was chosen to bring six trial glasses near their measured densities. So fast a quench leaves more disorder than a real glass has, and the composition may really crystallise or unmix. VASP then calculated the cells in r²SCAN+rVV10 at one k-point, without spin. A cell counts as relaxed if no force is over 0.15 eV/Å. A learned potential proposes how the ions follow a strain or a field, and directions in which it slides are pinned. That can leave one cell's modulus a fifth too high. The moduli are Voigt's averages, an upper bound. Neighbours are counted within 0.4 Å of the sum of their covalent radii but not across four-membered rings, and their means are over the atoms. The mean bond length averages each kind of bond's median. The formation energy is from the elements' crystals and molecules, whose runs had their own cutoff and k-meshes, with no correction. The electrons' responses are plain r²SCAN's. The spectrum is of independent electrons on a finer mesh, with the empty bands raised by HSE06's shift. Tauc's line is fitted where α is 100,000 to 400,000 per cm. The index is at 1550 nm, from that spectrum alone. The index leaves out the defects' absorption, below the Tauc gap or under 0.25 eV in r²SCAN. A nearly gapless cell's index can be a fifth from the others'.", "check_against_measurements": {"summary": "Against measurements on chalcogenide films and glasses, this method's mean error, and its root-mean-square error in a change, were: density 3% low and 4% (32 cases, and 1 with no value); Young's modulus 14% low and 20% (32 cases); index 7% high and 11% (18 cases); dielectric constant κ 4% high and 24% (8 cases, and 2 with no value); Tauc gap 22% low and 29% (27 cases). Over amorphous materials of all sorts, they were 1% high and 2% for 50 bond lengths, and 1% high and 13% for 53 coordination numbers. Between like materials the Tauc gap did no better than predicting no change. There were too few cases to judge dielectric constant κ. No formation energy or thermal conductivity was compared.", "properties": {"density": {"bar": "met", "least_change_taken_as_resolved": "10%"}, "Young's modulus": {"bar": "missed, with an error in a change of 20%, against a bar of 13% and 44% for predicting no change", "least_change_taken_as_resolved": "22%"}, "refractive index": {"bar": "missed, with an error in a change of 11%, against a bar of 3.5% and 22% for predicting no change", "least_change_taken_as_resolved": "13%"}, "mean bond length": {"bar": "missed, with an error in a change of 2.7% among films, against a bar of 2% and 22% for predicting no change", "least_change_taken_as_resolved": "4%"}, "mean coordination number": {"bar": "missed, with an error in a change of 13% (15% among films), against a bar of 10% and 69% for predicting no change", "least_change_taken_as_resolved": "17%"}}, "failed": {"Tauc gap, between like materials": "an error in a change of 29%, against a bar of 9% and 24% for predicting no change"}}, "remarks": ["Tauc's line is fitted to the cells' mean r²SCAN spectrum of independent electrons, raised by that much, where α is 100,000 to 400,000 cm⁻¹."], "density_g_per_cm3": {"mean": 5.001, "standard_error": 0.009, "cells": 6}, "youngs_modulus_gpa": {"mean": 19.562, "standard_error": 0.322, "cells": 6}, "refractive_index": {"mean": 3.95, "standard_error": 0.156, "cells": 4}, "static_dielectric_constant": {"mean": 25.414, "standard_error": 0.074, "cells": 2}, "tauc_gap_ev": {"mean": 0.774, "standard_error": 0.032, "cells": 4}, "mean_coordination": {"mean": 2.527, "standard_error": 0.021, "cells": 6}, "mean_bond_length_angstrom": {"mean": 2.609, "standard_error": 0.004, "cells": 6}, "formation_energy_ev_per_atom": {"mean": -0.001, "standard_error": 0.003, "cells": 6}, "reuss_lower_bound_on_youngs_modulus_gpa": 18.093, "neighbours": {"Ge": {"Ge": {"number": 0.079, "median_distance_angstrom": 2.507}, "S": {"number": 1.333, "median_distance_angstrom": 2.251}, "Te": {"number": 2.524, "median_distance_angstrom": 2.623}}, "S": {"Ge": {"number": 2.0, "median_distance_angstrom": 2.251}}, "Te": {"Ge": {"number": 0.815, "median_distance_angstrom": 2.623}, "Te": {"number": 1.364, "median_distance_angstrom": 2.82}}}, "spectrum": {"note": "Near and below the gap it includes the defect states that so fast a quench leaves.", "photon_energy_ev": [0.3, 0.8, 1.3, 1.8, 2.3, 2.8, 3.3, 3.8], "epsilon_2": [0.0, 2.698, 5.478, 11.036, 13.262, 13.091, 10.812, 8.996]}, "notes_on_the_results": {"remarks": ["Cell 3 gave no response to a field. The electrons didn't reach self-consistency.", "Cell 4 gave no response to a field. Its gap in r²SCAN is under 0.25 eV, which is too narrow for a finite field.", "HSE06's highest filled and lowest empty levels at Γ, which may be a defect's, lie 1.11, 0.62, 1.23, 0.38 eV apart in the cells. It puts the six levels on each side of the gap 0.36 eV further apart, on average, than r²SCAN does.", "The cells' own indices are 3.891, 4.401, 3.675, 3.852, and those cells' mean density is 5.006 g/cm³.", "These cells' mean spectrum absorbs at the index's wavelength (α is about 30,000 cm⁻¹), so that figure is the real part."]}, "run_times": ["melt and quench on a learned NEP in LAMMPS, and an anneal on PET-MAD-S 1.6, 6 runs (100 atoms): 758 to 999 s each on 4 vCPUs (AMD EPYC).", "r²SCAN+rVV10 relaxation in VASP, 6 runs (100 atoms): 791 to 1,543 s each on 16 vCPUs (AMD EPYC, Intel Xeon).", "r²SCAN response to a field in VASP, 2 runs (100 atoms): 1,945 to 5,964 s each on 16 vCPUs (AMD EPYC, Intel Xeon).", "r²SCAN+rVV10 force constants in VASP, 2 runs (100 atoms): 683 to 957 s each on 16 vCPUs (AMD EPYC, Intel Xeon).", "r²SCAN+rVV10 elastic constants in VASP, 6 runs (100 atoms): 761 to 2,133 s each on 16 vCPUs (AMD EPYC, Intel Xeon).", "HSE06 levels in VASP, 4 runs (100 atoms): 114 to 328 s each on 16 vCPUs (AMD EPYC, Intel Xeon).", "r²SCAN optical spectrum in VASP, 4 runs (100 atoms): 483 to 916 s each on 16 vCPUs (AMD EPYC, Intel Xeon).", "r²SCAN response to a field in VASP, with no result, 2 runs: 166 to 12,648 s each on 16 vCPUs (AMD EPYC)."]}